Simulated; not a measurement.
{"formula": "Sc4PtAl", "space_group": "F-43m", "property": "magnetic moments under pressure", "method": {"name": "r²SCAN, from cells of slightly less and more volume with the shape and atoms relaxed, at 0 K", "program": "dft", "known_error": "In our tests of r²SCAN on three strongly magnetic metals, the net moment's fall with pressure was within 12% of the measured one in two of them, but three times too small in YFe₂, and in 29 crystals whose d ln m/d ln V was 1 or more, another meta-GGA found no magnetic order in half, and typically differed by a factor of two in the rest."}, "notes": ["The values leave out spin–orbit coupling."], "caution": "The crystal's structure or ground state is in some doubt; see the notes after the results.", "values": {"log_moment_slope_with_log_volume": 0.1, "hydrostatic_bulk_modulus_GPa": 84.5}, "structure": {"cell": {"a": 12.694}, "sites": [["Sc", "16e", 0.1066, 0.1066, 0.1066], ["Sc", "24f", 0.3134, 0, 0], ["Sc", "24g", 0.5545, 0.25, 0.25], ["Pt", "16e", 0.8937, 0.8937, 0.8937], ["Al", "16e", 0.3311, 0.3311, 0.3311]], "relaxed_in": "r²SCAN", "starting_structure": "a calculated one from the Alexandria database"}, "ground_state": {"method": "r²SCAN", "program": "dft", "energy_above_hull_meV_per_atom": 10, "magnetic_order": "ferromagnetic"}, "notes_on_the_results": {"notes": ["With 2% less and more volume (steps of 0.02 in ln V), and the shape and atoms relaxed, in the same magnetic order, the pressure changes by +1.75 and −1.63 GPa, which is a bulk modulus of 84.5 GPa.", "The integral of the spin density's size, which is 0.18 μB per atom, changes by −0.44% when squeezed and by −0.06% when stretched, so d ln m/d ln V is 0.10. The net moment changes by −0.003 and −0.002 μB per formula unit.", "The remaining notes are on the crystal's structure and ground state.", "DFT often gives a metal weak moments that the real one lacks, so this one's may not be real."]}, "run_times": {"this_property": ["r²SCAN relaxation in a fixed cell, 3 runs (24 atoms, 6×6×6 k-mesh, spin-polarised): from 72 s (2 steps) to 2.2 min (4 steps) on 16 vCPUs (AMD EPYC), summing to 5.2 min."]}}